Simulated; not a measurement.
{"formula": "Hf3VC2As2", "space_group": "P3m1", "property": "magnetic ground state among collinear orders", "method": {"name": "r²SCAN", "program": "dft", "known_error": "On metals of V to Ni other than oxides and halides in our tests, it told rightly whether a magnet has a net moment or is an antiferromagnet in 82 of 96, made strong magnets' net moments 14% too large on average, and gave moments to 13 of 22 that have no magnetic order. Its competing phases and elements may have used any of our builds. Put on one zero, their energies agreed within 0.13 meV per atom in nine of ten, but about one magnetic run in fifty ended in another state."}, "notes": ["The moments are spins alone, and a site's is that within a sphere whose radius is about 0.4 of its atom's shortest bond.", "The values with spin–orbit coupling rest on a further run, with no atom moved and the spins started along c. All the others leave it out.", "Plain r²SCAN's moments in the antiferromagnetic metals that we tested were about right where the measured ones are large, but 1 to 2 μB too high where those are about 2 μB or less. Plain r²SCAN also gives moments, small or large, to many metals that have no magnetic order."], "caution": "Some of these results are doubtful; see the notes after them.", "values": {"magnetic_order": "antiferromagnetic", "kind_of_order_is_decided_in_this_method": true, "net_moment_μB_per_formula_unit": 0.0, "site_moments_μB": {"V": [0.79, -0.79]}, "with_spin_orbit": {"sizes_of_spin_moments_μB": {"V": 0.81}}, "without_it_on_the_same_k_points": {"sizes_of_spin_moments_μB": {"V": 0.81}}, "list_of_orders": [{"order": "the ground state's order (spins opposed in 2/3 of the V–V pairs at 3.36 Å and none at 12.08 Å)", "energy_meV_per_magnetic_atom": -18.5}, {"order": "spins opposed in 2/3 of the V–V pairs at 3.36 Å and all at 12.08 Å", "energy_meV_per_magnetic_atom": -15.7}, {"order": "spins opposed in 2/3 of the V–V pairs at 3.36 Å and half at 12.08 Å", "energy_meV_per_magnetic_atom": -15.6}, {"order": "spins opposed in none of the V–V pairs at 3.36 Å and all at 12.08 Å (0.3 μB on V)", "energy_meV_per_magnetic_atom": -2.5}, {"order": "parallel spins (0.4 μB on V)", "energy_meV_per_magnetic_atom": 0}]}, "structure": {"cell": {"a": 3.375, "c": 12.049}, "sites": [["Hf", "1a", 0, 0, 0], ["Hf", "1a", 0, 0, 0.3133], ["Hf", "1b", "1/3", "2/3", 0.5204], ["V", "1b", "1/3", "2/3", 0.8154], ["C", "1c", "2/3", "1/3", 0.4166], ["C", "1c", "2/3", "1/3", 0.9025], ["As", "1a", 0, 0, 0.6793], ["As", "1b", "1/3", "2/3", 0.1577]], "relaxed_in": "r²SCAN", "starting_structure": "a calculated one from the Open Quantum Materials Database"}, "ground_state": {"method": "r²SCAN", "program": "dft", "energy_above_hull_meV_per_atom": 55}, "notes_on_the_results": {"notes": ["By their coarse meshes of k-points, the list's energies can be several meV off.", "Spins are opposed in 2/3 of the V–V pairs at 3.37 Å. The spins form alternating (100) layers, 2.9 Å apart.", "This is the lowest state found from six collinear starts. The list's distances and energies, per V, are from rougher runs with fewer k-points, on the structure relaxed from parallel spins. With the two compared states relaxed and with the full k-points, this state lies 26 meV per V below parallel spins. The list leaves out the state without moments, which lies at +3.2.", "By our own fit to the orders' energies, the couplings compete. So a non-collinear order, which this search leaves out, may be lower.", "In its magnetic order, a distortion strains the crystal by up to 0.2% and shifts atoms by up to 0.01 Å, which is averaged out in the structure that is given."]}}